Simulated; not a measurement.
{"material": "LaScO₃/KTaO₃ on KTaO₃(001)", "family": "junctions of perovskite oxides", "design": {"substrate": "KTaO3", "face": "001", "first": "LaScO3", "second": "KTaO3"}, "junction": "LaScO₃/KTaO₃ on KTaO₃(001)", "structure": "perovskite", "substrate": "KTaO₃", "face": "(001)", "method": {"program": "dft", "version": "0.2.0 for most permittivities and relaxations of superlattices", "settings": "PAW at 520 eV. Each layer is relaxed in r²SCAN as a strained bulk crystal. Its band edges are those of a dielectric-dependent hybrid, which is PBE0 with its share of exact exchange set once to the inverse of the layer's electronic permittivity in r²SCAN. r²SCAN adds the shifts from a finer k-mesh and from spin–orbit coupling. The potentials at the atoms of an r²SCAN superlattice line up the two layers, whose middles are held while the interfaces relax, and the barriers are the mean of its two interfaces'."}, "check_against_measurements": {"summary": "The barrier for holes was compared with five measured junctions (Schafranek et al., 2011; Treske et al., 2015; Baniecki et al., 2017; Kim et al., 2019; Hoffmann et al., 2026), which are too few for a verdict. Two of the five are photoemission values that their authors think 0.3 and 0.4 eV too small, and two more junctions were left out since laboratories disagree. Its mean error was 0.58 eV in a value, more than the measured values' mean size of 0.34 eV, and 0.43 eV in a change between two junctions, which beats predicting no change (0.73 eV) only through one of the five. Two barriers calculated as 1.1 eV were measured as 0.16 and 0.30 eV, and one calculated as −0.54 eV as 0.15 eV. HSE06, which hadn't been chosen beforehand, did better on the same five, with 0.37 eV in a value and 0.16 eV in a change. The barrier for electrons did worse than predicting no change, with a mean error of 1.2 eV on six junctions, whose values were derived from valence offsets and gaps, or from tunnelling fits that their authors call underestimates (Kim et al., 2017 and 2019; Cho et al., 2021). Alloys and the gaps are unchecked.", "properties": {"barrier for holes": {"bar": "missed, with too few cases, an error in a change of 0.43 eV, against a bar of 0.35 and 0.73 for predicting no change, and an error in a value of 0.58 eV, against a bar of 0.17", "least_change_taken_as_resolved": "0.75 eV"}}, "failed": {"barrier for electrons": "an error in a change of 0.83 eV, against a bar of 0.13 and 0.27 for predicting no change"}}, "warnings": "An alloy is one small ordered cell, the interfaces are undoped, and the atoms don't vibrate. Whether a layer could be grown, or would relax its strain, separate or take another structure, is untested. Each bulk layer keeps a centre of inversion, so a ferroelectric is calculated unpolarised. The superlattice's free planes can polarise. In five junctions with a titanate, barring their moves in the plane changed the r²SCAN line-up by up to 0.05 eV. Relaxed in the DFT code's r²SCAN, eleven alloys' lattice constants lay from 0.1% below to 0.8% above the interpolated ones, so an alloy's strains can be out by that much. Two B cations in equal amounts are in rock-salt order, whose gap may be far from a random alloy's. The layers share an AO plane at one interface and a BO₂ plane at the other, and the barriers are the mean of the two. Those planes leave no charge even where the cations' valences differ, so any electron gas is left out.", "definitions": "The barrier for electrons is the second layer's conduction edge less the first's, and that for holes is the first's valence edge less the second's. Of the four methods, the last is the result, and the only one that the check against measurements speaks of. The substrate only sets the lattice in the plane. Strain is positive under tension, against a lattice that in an alloy is interpolated linearly between calculated ones.", "barriers_from_the_first_layer_into_the_second_eV": {"r²SCAN": {"electrons": -2.044, "holes": 0.191}, "HSE06": {"electrons": -2.42, "holes": 0.185}, "dielectric-dependent hybrid": {"electrons": -2.4, "holes": 0.121}, "that hybrid with spin–orbit coupling": {"electrons": -2.553, "holes": 0.128}}, "calculated_alignment": "staggered (type II)", "layers": [{"material": "LaScO₃", "is_an_ordered_model_of_an_alloy": false, "strains_along_the_cell_vectors_in_the_plane_percent": [-1.57, -1.57], "principal_strains_in_the_plane_percent": [-1.57, -1.57], "strain_along_the_growth_percent": 1.23, "mean_bonds_A": {"Sc–O": 2.09}, "mean_B_O_B_angles_degrees": {"in the plane": 148.6, "across the plane": 149.7}, "electronic_permittivity_r2scan": 4.65, "share_of_exact_exchange": 0.215, "orbitals_of_the_edges_r2scan": {"valence": {"O 2p": 0.959, "La 5p": 0.011, "La 5d": 0.019, "La 4f": 0.006}, "conduction": {"O 2p": 0.025, "Sc 3d": 0.631, "La 5d": 0.108, "La 4f": 0.235}}, "gap_eV": {"r²SCAN": 4.479, "HSE06": 5.815, "dielectric-dependent hybrid": 6.201, "that hybrid with spin–orbit coupling": 6.2}, "structure_before_relaxing_A": {"symbols": ["O", "O", "O", "O", "O", "O", "O", "O", "O", "O", "O", "O", "Sc", "Sc", "Sc", "Sc", "La", "La", "La", "La"], "cell": [[5.643, 0.0, 0.0], [0.0, 5.643, 0.0], [0.0, 0.0, 8.184333]], "positions": [[1.269675, 1.551825, -0.204626], [4.091175, 1.269675, 0.204626], [1.551825, 4.373325, -0.204626], [4.373325, 4.091175, 0.204626], [0.282126, 0.0, 2.046083], [2.539374, 2.8215, 2.046083], [1.269675, 1.551825, 4.296792], [4.091175, 1.269675, 3.887541], [1.551825, 4.373325, 4.296792], [4.373325, 4.091175, 3.887541], [-0.282126, 0.0, 6.13825], [3.103626, 2.8215, 6.13825], [0.0, 0.0, 0.0], [2.8215, 2.8215, 0.0], [0.0, 0.0, 4.092167], [2.8215, 2.8215, 4.092167], [2.8215, 0.0, 2.046083], [0.0, 2.8215, 2.046083], [2.8215, 0.0, 6.13825], [0.0, 2.8215, 6.13825]]}, "structure_after_relaxing_A": {"symbols": ["O", "O", "O", "O", "O", "O", "O", "O", "O", "O", "O", "O", "Sc", "Sc", "Sc", "Sc", "La", "La", "La", "La"], "cell": [[5.643, 0.0, 0.0], [0.0, 5.643, 0.0], [0.0, 0.0, 8.206752]], "positions": [[1.155121, 1.67032, 7.780902], [3.976621, 1.15118, 0.42585], [1.666379, 4.49182, 7.780902], [4.487879, 3.97268, 0.42585], [0.534611, 0.151679, 2.051688], [2.286889, 2.973179, 2.051688], [1.155121, 1.67032, 4.529226], [3.976621, 1.15118, 3.677526], [1.666379, 4.49182, 4.529226], [4.487879, 3.97268, 3.677526], [5.108389, -0.151679, 6.155064], [3.356111, 2.669821, 6.155064], [0.0, 0.0, 0.0], [2.8215, 2.8215, 0.0], [0.0, 0.0, 4.103376], [2.8215, 2.8215, 4.103376], [2.881325, -0.216637, 2.051688], [-0.059825, 2.604863, 2.051688], [2.761675, 0.216637, 6.155064], [0.059825, 3.038137, 6.155064]]}}, {"material": "KTaO₃", "is_an_ordered_model_of_an_alloy": false, "strains_along_the_cell_vectors_in_the_plane_percent": [0.0, 0.0], "principal_strains_in_the_plane_percent": [0.0, 0.0], "strain_along_the_growth_percent": -0.0, "mean_bonds_A": {"Ta–O": 1.995}, "mean_B_O_B_angles_degrees": {"in the plane": 180.0, "across the plane": 180.0}, "electronic_permittivity_r2scan": 4.91, "share_of_exact_exchange": 0.204, "orbitals_of_the_edges_r2scan": {"valence": {"O 2p": 1.0}, "conduction": {"Ta 5d": 1.0}}, "gap_eV": {"r²SCAN": 2.626, "HSE06": 3.579, "dielectric-dependent hybrid": 3.922, "that hybrid with spin–orbit coupling": 3.775}, "structure_before_relaxing_A": {"symbols": ["O", "O", "O", "O", "O", "O", "O", "O", "O", "O", "O", "O", "Ta", "Ta", "Ta", "Ta", "K", "K", "K", "K"], "cell": [[5.643, 0.0, 0.0], [0.0, 5.643, 0.0], [0.0, 0.0, 7.98]], "positions": [[1.269675, 1.551825, -0.19951], [4.091175, 1.269675, 0.19951], [1.551825, 4.373325, -0.19951], [4.373325, 4.091175, 0.19951], [0.282136, 0.0, 1.995], [2.539364, 2.8215, 1.995], [1.269675, 1.551825, 4.18951], [4.091175, 1.269675, 3.79049], [1.551825, 4.373325, 4.18951], [4.373325, 4.091175, 3.79049], [-0.282136, 0.0, 5.985], [3.103636, 2.8215, 5.985], [0.0, 0.0, 0.0], [2.8215, 2.8215, 0.0], [0.0, 0.0, 3.99], [2.8215, 2.8215, 3.99], [2.8215, 0.0, 1.995], [0.0, 2.8215, 1.995], [2.8215, 0.0, 5.985], [0.0, 2.8215, 5.985]]}, "structure_after_relaxing_A": {"symbols": ["O", "O", "O", "O", "O", "O", "O", "O", "O", "O", "O", "O", "Ta", "Ta", "Ta", "Ta", "K", "K", "K", "K"], "cell": [[5.643, 0.0, 0.0], [0.0, 5.643, 0.0], [0.0, 0.0, 7.979833]], "positions": [[1.410542, 1.410984, 7.979311], [4.232042, 1.410516, 0.000522], [1.410958, 4.232484, 7.979311], [4.232458, 4.232016, 0.000522], [0.000791, -5.2e-05, 1.994958], [2.820709, 2.821448, 1.994958], [1.410542, 1.410984, 3.990439], [4.232042, 1.410516, 3.989395], [1.410958, 4.232484, 3.990439], [4.232458, 4.232016, 3.989395], [5.642209, 5.2e-05, 5.984875], [2.822291, 2.821552, 5.984875], [0.0, -0.0, 0.0], [2.8215, 2.8215, 0.0], [0.0, -0.0, 3.989917], [2.8215, 2.8215, 3.989917], [2.821659, -0.000217, 1.994958], [-0.000159, 2.821283, 1.994958], [2.821341, 0.000217, 5.984875], [0.000159, 2.821717, 5.984875]]}}], "superlattice": {"thicknesses_A": {"KTaO₃": 21.9, "LaScO₃": 26.7}, "atoms_held": [1, 3, 6, 8, 11, 14, 17, 20, 23, 26, 29, 31, 34, 36, 39, 42, 45, 48, 51, 53, 56, 59, 63, 66, 70, 73, 76, 79, 82, 85, 89, 92, 95, 98, 102, 105, 108, 111, 115, 118], "structure_before_relaxing_A": {"symbols": ["O", "O", "O", "O", "O", "O", "O", "O", "O", "O", "O", "O", "O", "O", "O", "O", "O", "O", "O", "O", "O", "O", "O", "O", "O", "O", "O", "O", "O", "O", "O", "O", "O", "Ta", "Ta", "Ta", "Ta", "Ta", "Ta", "Ta", "Ta", "Ta", "Ta", "Ta", "K", "K", "K", "K", "K", "K", "K", "K", "K", "K", "K", "O", "O", "O", "O", "O", "O", "O", "O", "O", "O", "O", "O", "O", "O", "O", "O", "O", "O", "O", "O", "O", "O", "O", "O", "O", "O", "O", "O", "O", "O", "O", "O", "O", "O", "O", "O", "O", "O", "O", "Sc", "Sc", "Sc", "Sc", "Sc", "Sc", "Sc", "Sc", "Sc", "Sc", "Sc", "Sc", "Sc", "La", "La", "La", "La", "La", "La", "La", "La", "La", "La", "La", "La", "La"], "cell": [[5.643, 0.0, 0.0], [0.0, 5.643, 0.0], [0.0, 0.0, 48.616485]], "positions": [[1.410542, 1.410984, 48.615963], [1.410542, 1.410984, 7.979311], [1.410542, 1.410984, 15.959144], [4.232042, 1.410516, 7.980355], [4.232042, 1.410516, 15.960188], [1.410958, 4.232484, 48.615963], [1.410958, 4.232484, 7.979311], [1.410958, 4.232484, 15.959144], [4.232458, 4.232016, 7.980355], [4.232458, 4.232016, 15.960188], [0.000791, 5.642948, 1.994958], [0.000791, 5.642948, 9.974791], [0.000791, 5.642948, 17.954624], [2.820709, 2.821448, 1.994958], [2.820709, 2.821448, 9.974791], [2.820709, 2.821448, 17.954624], [1.410542, 1.410984, 3.990439], [1.410542, 1.410984, 11.970272], [1.410542, 1.410984, 19.950105], [4.232042, 1.410516, 3.989395], [4.232042, 1.410516, 11.969228], [4.232042, 1.410516, 19.949061], [1.410958, 4.232484, 3.990439], [1.410958, 4.232484, 11.970272], [1.410958, 4.232484, 19.950105], [4.232458, 4.232016, 3.989395], [4.232458, 4.232016, 11.969228], [4.232458, 4.232016, 19.949061], [5.642209, 5.2e-05, 5.984875], [5.642209, 5.2e-05, 13.964708], [2.822291, 2.821552, 5.984875], [2.822291, 2.821552, 13.964708], [2.822291, 2.821552, 21.944541], [-0.0, -0.0, -0.0], [-0.0, -0.0, 7.979833], [-0.0, -0.0, 15.959666], [2.8215, 2.8215, 7.979833], [2.8215, 2.8215, 15.959666], [-0.0, -0.0, 3.989917], [-0.0, -0.0, 11.96975], [-0.0, -0.0, 19.949583], [2.8215, 2.8215, 3.989917], [2.8215, 2.8215, 11.96975], [2.8215, 2.8215, 19.949583], [2.821659, 5.642783, 1.994958], [2.821659, 5.642783, 9.974791], [2.821659, 5.642783, 17.954624], [5.642841, 2.821283, 1.994958], [5.642841, 2.821283, 9.974791], [5.642841, 2.821283, 17.954624], [2.821341, 0.000217, 5.984875], [2.821341, 0.000217, 13.964708], [0.000159, 2.821717, 5.984875], [0.000159, 2.821717, 13.964708], [0.000159, 2.821717, 21.944541], [1.155121, 1.67032, 23.570379], [1.155121, 1.67032, 31.777131], [1.155121, 1.67032, 39.983883], [3.976621, 1.15118, 24.422079], [3.976621, 1.15118, 32.628831], [3.976621, 1.15118, 40.835583], [3.976621, 1.15118, 0.42585], [1.666379, 4.49182, 23.570379], [1.666379, 4.49182, 31.777131], [1.666379, 4.49182, 39.983883], [4.487879, 3.97268, 24.422079], [4.487879, 3.97268, 32.628831], [4.487879, 3.97268, 40.835583], [4.487879, 3.97268, 0.42585], [0.534611, 0.151679, 26.047917], [0.534611, 0.151679, 34.254669], [0.534611, 0.151679, 42.461421], [2.286889, 2.973179, 26.047917], [2.286889, 2.973179, 34.254669], [2.286889, 2.973179, 42.461421], [1.155121, 1.67032, 28.525455], [1.155121, 1.67032, 36.732207], [1.155121, 1.67032, 44.938959], [3.976621, 1.15118, 27.673755], [3.976621, 1.15118, 35.880507], [3.976621, 1.15118, 44.087259], [1.666379, 4.49182, 28.525455], [1.666379, 4.49182, 36.732207], [1.666379, 4.49182, 44.938959], [4.487879, 3.97268, 27.673755], [4.487879, 3.97268, 35.880507], [4.487879, 3.97268, 44.087259], [5.108389, 5.491321, 21.944541], [5.108389, 5.491321, 30.151293], [5.108389, 5.491321, 38.358045], [5.108389, 5.491321, 46.564797], [3.356111, 2.669821, 30.151293], [3.356111, 2.669821, 38.358045], [3.356111, 2.669821, 46.564797], [-0.0, -0.0, 23.996229], [-0.0, -0.0, 32.202981], [-0.0, -0.0, 40.409733], [2.8215, 2.8215, 23.996229], [2.8215, 2.8215, 32.202981], [2.8215, 2.8215, 40.409733], [2.8215, 2.8215, 0.0], [-0.0, -0.0, 28.099605], [-0.0, -0.0, 36.306357], [-0.0, -0.0, 44.513109], [2.8215, 2.8215, 28.099605], [2.8215, 2.8215, 36.306357], [2.8215, 2.8215, 44.513109], [2.881325, 5.426363, 26.047917], [2.881325, 5.426363, 34.254669], [2.881325, 5.426363, 42.461421], [5.583175, 2.604863, 26.047917], [5.583175, 2.604863, 34.254669], [5.583175, 2.604863, 42.461421], [2.761675, 0.216637, 21.944541], [2.761675, 0.216637, 30.151293], [2.761675, 0.216637, 38.358045], [2.761675, 0.216637, 46.564797], [0.059825, 3.038137, 30.151293], [0.059825, 3.038137, 38.358045], [0.059825, 3.038137, 46.564797]]}, "structure_after_relaxing_A": {"symbols": ["O", "O", "O", "O", "O", "O", "O", "O", "O", "O", "O", "O", "O", "O", "O", "O", "O", "O", "O", "O", "O", "O", "O", "O", "O", "O", "O", "O", "O", "O", "O", "O", "O", "Ta", "Ta", "Ta", "Ta", "Ta", "Ta", "Ta", "Ta", "Ta", "Ta", "Ta", "K", "K", "K", "K", "K", "K", "K", "K", "K", "K", "K", "O", "O", "O", "O", "O", "O", "O", "O", "O", "O", "O", "O", "O", "O", "O", "O", "O", "O", "O", "O", "O", "O", "O", "O", "O", "O", "O", "O", "O", "O", "O", "O", "O", "O", "O", "O", "O", "O", "O", "Sc", "Sc", "Sc", "Sc", "Sc", "Sc", "Sc", "Sc", "Sc", "Sc", "Sc", "Sc", "Sc", "La", "La", "La", "La", "La", "La", "La", "La", "La", "La", "La", "La", "La"], "cell": [[5.643, 0.0, 0.0], [0.0, 5.643, 0.0], [0.0, 0.0, 48.616485]], "positions": [[1.266717, 1.468663, 48.17157], [1.410542, 1.410984, 7.979311], [1.402126, 1.41571, 15.940085], [4.232042, 1.410516, 7.980355], [4.226827, 1.417142, 15.978903], [1.466009, 4.386117, 48.163329], [1.410958, 4.232484, 7.979311], [1.403406, 4.236438, 15.939802], [4.232458, 4.232016, 7.980355], [4.223655, 4.237418, 15.979045], [0.132528, 5.648949, 1.947284], [0.000791, 5.642948, 9.974791], [0.053873, 5.642633, 17.951729], [2.720527, 2.825789, 2.053158], [2.820709, 2.821448, 9.974791], [2.740203, 2.821686, 17.949579], [1.409295, 1.399342, 4.028828], [1.410542, 1.410984, 11.970272], [1.426747, 1.386852, 20.096642], [4.245725, 1.402227, 3.954852], [4.232042, 1.410516, 11.969228], [4.197513, 1.390277, 19.851444], [1.405168, 4.238003, 4.029553], [1.410958, 4.232484, 11.970272], [1.452756, 4.291322, 20.097942], [4.244978, 4.240548, 3.95529], [4.232458, 4.232016, 11.969228], [4.231012, 4.234245, 19.858104], [5.627509, 3.9e-05, 5.983916], [5.642209, 5.2e-05, 13.964708], [2.836965, 2.821182, 6.003428], [2.822291, 2.821552, 13.964708], [3.024574, 2.742599, 21.865679], [-0.044752, 0.017748, 0.018299], [0.0, 0.0, 7.979833], [0.00468, 0.008428, 15.955706], [2.8215, 2.8215, 7.979833], [2.816559, 2.83028, 15.954], [0.019263, -0.005148, 4.024158], [0.0, 0.0, 11.96975], [-0.037517, 0.069272, 19.960062], [2.822192, 2.81576, 3.957593], [2.8215, 2.8215, 11.96975], [2.830691, 2.907814, 19.955646], [2.841957, 5.634044, 2.007661], [2.821659, 5.642783, 9.974791], [2.808733, 5.669195, 17.924489], [5.625463, 2.81272, 2.006746], [5.642841, 2.821283, 9.974791], [5.636956, 2.841718, 17.934689], [2.82899, -0.001652, 5.990419], [2.821341, 0.000217, 13.964708], [-0.000248, 2.819808, 5.990243], [0.000159, 2.821717, 13.964708], [0.021244, 2.906234, 22.035181], [1.310532, 1.542561, 23.755766], [1.155121, 1.67032, 31.777131], [1.15253, 1.670647, 39.986236], [4.025548, 1.136763, 24.275802], [3.976621, 1.15118, 32.628831], [3.974693, 1.150042, 40.836874], [4.158458, 1.266517, -0.005884], [1.796643, 4.55055, 23.702237], [1.666379, 4.49182, 31.777131], [1.666345, 4.492982, 39.984215], [4.489604, 3.992757, 24.476285], [4.487879, 3.97268, 32.628831], [4.487012, 3.971678, 40.838524], [4.399726, 4.144948, -0.015775], [0.518239, 0.119389, 26.077168], [0.534611, 0.151679, 34.254669], [0.521161, 0.14645, 42.447714], [2.317361, 2.971441, 26.071078], [2.286889, 2.973179, 34.254669], [2.29275, 2.971442, 42.444404], [1.168839, 1.667376, 28.528606], [1.155121, 1.67032, 36.732207], [1.10157, 1.706768, 44.8725], [3.989179, 1.151765, 27.664983], [3.976621, 1.15118, 35.880507], [3.938791, 1.106072, 44.126072], [1.67823, 4.489693, 28.537051], [1.666379, 4.49182, 36.732207], [1.710963, 4.534573, 44.873966], [4.512547, 3.957379, 27.695456], [4.487879, 3.97268, 35.880507], [4.523132, 3.928591, 44.14135], [5.338591, 5.627712, 21.879889], [5.110008, 5.49332, 30.158944], [5.108389, 5.491321, 38.358045], [5.225528, 5.56189, 46.540835], [3.363951, 2.666218, 30.160006], [3.356111, 2.669821, 38.358045], [3.247739, 2.696829, 46.512342], [0.068645, -0.043066, 24.039054], [0.0, 0.0, 32.202981], [-0.005256, -0.001044, 40.398759], [2.817711, 2.823845, 24.046961], [2.8215, 2.8215, 32.202981], [2.823312, 2.820712, 40.399827], [2.824271, 2.852502, -0.009085], [0.005665, -0.004814, 28.109613], [0.0, 0.0, 36.306357], [0.018675, -0.012219, 44.483459], [2.840838, 2.825969, 28.111821], [2.8215, 2.8215, 36.306357], [2.794307, 2.811536, 44.491376], [2.894598, 5.444579, 26.024112], [2.881325, 5.426363, 34.254669], [2.872672, 5.418926, 42.454679], [5.613397, 2.60132, 26.048997], [5.583175, 2.604863, 34.254669], [5.585521, 2.596996, 42.458186], [2.798851, 0.216594, 22.140617], [2.764248, 0.21779, 30.152536], [2.761675, 0.216637, 38.358045], [2.801355, 0.172595, 46.53946], [0.066768, 3.038543, 30.145564], [0.059825, 3.038137, 38.358045], [-0.021466, 2.967573, 46.546033]]}}, "run_times": ["r²SCAN relaxation of a strained layer in the DFT code, 4 runs (20 atoms): 20 to 74 s each on 16 vCPUs (AMD EPYC, Intel Xeon).", "r²SCAN bands and permittivity of a strained layer in the DFT code, 2 runs (20 atoms): 50 to 118 s each on 16 vCPUs (AMD EPYC, Intel Xeon).", "r²SCAN, HSE06, dielectric-dependent hybrid and spin–orbit levels of a strained layer in the DFT code, 2 runs (20 atoms): 105 to 152 s each on 16 vCPUs (AMD EPYC).", "r²SCAN relaxation of the superlattice (120 atoms): 150 s on 16 vCPUs (AMD EPYC)."]}